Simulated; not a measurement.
{"formula": "AcHfIrO6", "space_group": "P312", "property": "effective masses", "method": {"name": "r²SCAN without spin–orbit coupling or phonons, as the bare bands' conductivity masses, averaged over each edge's carriers at 300 K", "program": "The DFT code and BoltzTraP2 26.3.1"}, "notes": ["A carrier's mass is the harmonic mean over directions.", "The distance to the next band is the least at one k-point, among the states within 0.1 eV of the edge.", "The masses are averaged over magnetic domains.", "Spin–orbit coupling on its heavy atoms can change the masses markedly.", "The moments are held in their order, which a real crystal may have lost at 300 K. Another order, even of nearly the same energy, can halve or double a heavy mass.", "Values are capped at 50 mₑ. A heavier mass is only rough, and the interpolation's noise can make it far too light.", "The remaining notes are on the crystal's structure and ground state.", "The magnetic orders were compared without spin–orbit coupling, which is strong on Ir, and can change which is lowest.", "r²SCAN can choose the wrong magnetic order, or give one to a crystal that really has none."], "caution": "Some of these results are doubtful; see the notes after them.", "values": {"electron_mass_mₑ": 12, "electron_masses_by_direction_mₑ": {"in the ab plane": 8.0, "along c": "over 50"}, "electron_density_of_states_mass_mₑ": 14, "effective_density_of_conduction_states_at_300_K_per_cm3": 1.4e+21, "distance_to_the_next_conduction_band_of_its_spin_eV": 0.07, "hole_mass_mₑ": 12, "hole_masses_by_direction_mₑ": {"in the ab plane": 10, "along c": 17}, "hole_density_of_states_mass_mₑ": 13, "effective_density_of_valence_states_at_300_K_per_cm3": 1.1e+21, "distance_to_the_next_valence_band_of_its_spin_eV": 0.3}, "structure": {"cell": {"a": 5.333, "c": 5.417}, "sites": [["Ac", "1a", 0, 0, 0], ["Hf", "1d", "1/3", "2/3", 0.5], ["Ir", "1f", "2/3", "1/3", 0.5], ["O", "6l", 0.3766, 0.0152, 0.707]], "relaxed_in": "r²SCAN", "starting_structure": "a calculated one from the Alexandria database"}, "ground_state": {"method": "r²SCAN", "program": "dft", "energy_above_hull_meV_per_atom": 72, "magnetic_order": "antiferromagnetic"}, "notes_on_the_results": {"notes": ["Electrons: 7.96 mₑ in the ab plane and 410 along c, with a harmonic mean of 11.8. Their density-of-states mass, with all bands and valleys, is 14.4 mₑ. At the edge's own wavevector, the next band of its spin lies 0.19 eV higher. Among the states within 0.1 eV of the edge, that vertical distance falls to about 0.07 eV.", "The gap of these bands, 0.45 eV, is well under HSE06's, 1.67, but HSE06 can overstate the gaps of such compounds, so either may be the nearer.", "The real crystal may be a metal, without these band edges.", "The magnetic cell is twice as large as the crystal's primitive cell. That folds the bands, so the next band can be the same one, brought from another wavevector.", "The remaining notes are on the crystal's structure and ground state.", "A distortion to a lower symmetry strains the crystal by up to 1.1% and shifts atoms by up to 0.06 Å, which is averaged out in the structure that is given.", "Without a U, the gap in r²SCAN of a compound with moments on an open d shell can be several times too narrow.", "By the formula's charges, its Ir has four 5d electrons, and in an octahedron spin–orbit coupling usually leaves such an ion with no moment (J = 0). So the real crystal may well have no moments on Ir, and no order of them. In our tests K₂OsBr₆ and Ba₂YIrO₆ kept their moments even with the coupling, though both are really non-magnetic (Warzanowski et al., doi:10.1103/PhysRevB.108.125120, 2023; and Hammerath et al., arXiv:1707.06027, 2017)."], "on_the_method": {"known_error": "We have no test on magnets or on bands as narrow as its electrons' and holes', whose masses depend strongly on the functional, and whose real carriers often hop as small polarons."}}, "run_times": {"this_property": ["r²SCAN single point with band energies, 5 runs (18 atoms, 147 k-points, spin-polarised): from 98 s (bands at 2 k-points) to 8.2 min (bands at 320 k-points) on 16 vCPUs (Intel Xeon), summing to 21 min.", "BoltzTraP2, band interpolation and Boltzmann transport (18 atoms, 8 bands, 324 irreducible k-points): 5 s on 4 vCPUs (Intel Xeon).", "Together these used 5.7 vCPU-hours."]}}